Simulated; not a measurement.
{"material": "amorphous Si₆₁Al₃₉ oxynitride with 31% N", "family": "silicate glasses and oxynitrides", "design": {"base": "Si", "second": "Al", "second_percent": 39, "third": null, "third_percent": 0, "fourth": null, "fourth_percent": 0, "nitrogen": 31}, "nominal_atomic_percent": {"Al": 15.22, "N": 18.9, "O": 42.08, "Si": 23.8}, "method": "One cell of this glass, which learned potentials quenched from the melt and DFT then relaxed. One cell's values scatter about the glass's. Springs kept the hot anions from pairing. So fast a quench leaves more disorder than a real glass has, and the composition may really crystallise or unmix. VASP then calculated the cells in r²SCAN+rVV10 at one k-point, without spin. A cell counts as relaxed if no force is over 0.15 eV/Å. A learned potential proposes how the ions follow a strain or a field, and directions in which it slides are pinned. That can leave one cell's modulus a fifth too high. The moduli are Voigt's averages, an upper bound. Neighbours are counted within 1.32 times the cation's usual distance to its three nearest anions, and their means are over the cations. The mean bond length averages each kind of bond's median. The formation energy is from the elements' crystals and molecules, whose runs had their own cutoff and k-meshes, with no correction. The electrons' responses are plain r²SCAN's. The spectrum is of independent electrons on a finer mesh, with the empty bands raised by HSE06's shift. Tauc's line is fitted where α is 30,000 to 200,000 per cm, and no gap is given where it ends well below the cells' lowest transitions. The index is at 633 nm, from ε∞ in a finite field, with that spectrum's dispersion.", "check_against_measurements": {"summary": "Against measurements on dense films and bulk glasses of oxides and oxynitrides, this method's mean error, and its root-mean-square error in a change, were: density 1% low and 5% (45 cases); Young's modulus 18% low and 21% (29 cases); index 1% high and 3% (34 cases); dielectric constant κ 3% low and 37% (76 cases); Tauc gap 13% low and 23% (31 cases, and 1 with no value). Over amorphous materials of all sorts, they were 1% high and 2% for 50 bond lengths, and 1% high and 13% for 53 coordination numbers. No formation energy or thermal conductivity was compared.", "properties": {"density": {"bar": "met", "least_change_taken_as_resolved": "12%"}, "Young's modulus": {"bar": "missed, with an error in a change of 21% (23% among films), against a bar of 11% and 64% for predicting no change", "least_change_taken_as_resolved": "26%"}, "refractive index": {"bar": "missed, with an error in a change of 4.1% among films, against a bar of 3.5% and 19% for predicting no change", "least_change_taken_as_resolved": "7%"}, "dielectric constant κ": {"bar": "missed, with an error in a change of 37% (45% among films), against a bar of 15% and 90% for predicting no change", "least_change_taken_as_resolved": "57%"}, "Tauc gap": {"bar": "missed, with an error in a change of 23%, against a bar of 9% and 39% for predicting no change", "least_change_taken_as_resolved": "26%"}, "mean bond length": {"bar": "missed, with an error in a change of 2.7% among films, against a bar of 2% and 22% for predicting no change", "least_change_taken_as_resolved": "4%"}, "mean coordination number": {"bar": "missed, with an error in a change of 13% (15% among films), against a bar of 10% and 69% for predicting no change", "least_change_taken_as_resolved": "17%"}}}, "atoms_in_the_cell": {"Al": 15, "N": 19, "O": 42, "Si": 24}, "density_g_per_cm3": 2.818, "youngs_modulus_gpa": 144.03, "mean_coordination": 4.154, "mean_bond_length_angstrom": 1.733, "formation_energy_ev_per_atom": -2.397, "static_dielectric_constant": 6.64, "refractive_index": 1.712, "tauc_gap_ev": 5.969, "bulk_modulus_gpa": 102.355, "shear_modulus_gpa": 56.907, "electronic_dielectric_constant": 2.88, "hse06_gap_between_levels_at_gamma_ev": 4.424, "failures": [], "structure_from_the_learned_potential": {"cubic_cell_side_angstrom": 10.608, "positions_angstrom": {"Al": [[3.951, 2.9, 6.286], [3.305, 5.776, 7.212], [9.898, 6.605, 10.165], [7.676, 3.143, 7.781], [2.016, 7.656, 5.454], [3.035, 0.029, 9.656], [1.262, 3.555, 6.084], [4.627, 0.797, 2.334], [8.788, 8.374, 8.42], [1.596, 4.686, 0.293], [0.197, 4.126, 3.0], [7.945, 5.986, 3.474], [6.729, 4.786, 5.906], [0.777, 2.086, 8.891], [6.767, 6.93, 0.377]], "N": [[0.046, 4.842, 6.429], [7.319, 0.551, 5.743], [6.197, 5.188, 10.325], [4.096, 6.647, 5.732], [4.791, 10.607, 9.034], [5.696, 9.344, 5.936], [4.612, 2.903, 9.077], [9.343, 4.741, 3.862], [8.656, 8.698, 6.51], [10.014, 2.129, 10.092], [3.711, 5.214, 3.253], [3.112, 7.358, 1.341], [3.529, 2.305, 2.892], [8.115, 3.25, 5.971], [6.395, 5.71, 4.348], [0.215, 7.883, 0.537], [2.6, 1.816, 5.659], [1.961, 0.75, 8.416], [3.325, 4.076, 0.752]], "O": [[5.859, 7.505, 1.858], [4.966, 4.045, 5.439], [1.806, 3.36, 9.593], [5.445, 8.258, 10.288], [4.582, 8.13, 7.908], [6.149, 1.195, 1.499], [5.684, 3.785, 2.089], [9.719, 1.448, 4.713], [10.132, 4.874, 0.118], [1.832, 6.74, 7.113], [1.677, 6.184, 9.954], [6.303, 4.337, 7.663], [6.984, 1.712, 8.484], [1.926, 7.197, 3.812], [10.034, 6.923, 8.33], [0.13, 7.502, 5.722], [7.655, 5.738, 1.676], [8.592, 7.512, 3.919], [3.024, 9.009, 5.882], [2.771, 4.146, 6.8], [1.319, 0.737, 3.575], [10.038, 9.474, 4.123], [5.033, 1.491, 6.726], [9.871, 9.563, 9.206], [0.748, 10.467, 6.028], [0.521, 0.1, 0.754], [8.226, 7.355, 9.972], [7.526, 2.182, 3.533], [5.022, 0.568, 4.045], [1.297, 5.319, 2.05], [8.604, 4.037, 8.903], [8.225, 5.734, 6.257], [7.91, 3.238, 0.905], [7.04, 9.263, 8.269], [8.87, 0.944, 1.663], [4.249, 9.814, 1.632], [2.056, 9.093, 10.028], [3.17, 1.343, 0.214], [1.313, 3.405, 4.238], [0.513, 2.276, 7.118], [0.236, 2.736, 1.879], [4.187, 5.576, 8.64]], "Si": [[0.289, 9.408, 10.416], [1.623, 0.961, 6.808], [0.14, 0.21, 4.564], [1.87, 7.557, 0.187], [4.416, 8.28, 6.274], [9.204, 4.648, 5.553], [9.396, 8.269, 5.032], [5.402, 1.472, 8.473], [7.285, 9.601, 6.534], [4.779, 5.536, 4.553], [8.177, 1.833, 4.993], [4.602, 8.302, 1.281], [2.274, 2.016, 3.964], [3.3, 2.842, 10.231], [0.222, 6.392, 7.007], [5.615, 0.384, 5.465], [7.532, 1.783, 1.969], [10.288, 1.465, 1.028], [6.743, 4.49, 1.117], [5.337, 4.559, 9.012], [5.47, 9.089, 8.868], [4.025, 3.821, 2.262], [2.542, 6.309, 2.653], [9.202, 3.57, 10.28]]}}, "structure_relaxed_by_dft": {"cubic_cell_side_angstrom": 10.592, "positions_angstrom": {"Al": [[3.951, 2.9, 6.294], [3.298, 5.781, 7.211], [9.873, 6.594, 10.153], [7.683, 3.137, 7.773], [1.995, 7.661, 5.446], [3.032, 0.025, 9.654], [1.275, 3.539, 6.081], [4.596, 0.797, 2.317], [8.77, 8.37, 8.416], [1.592, 4.683, 0.284], [0.2, 4.129, 2.994], [7.94, 5.982, 3.464], [6.723, 4.778, 5.902], [0.76, 2.071, 8.886], [6.759, 6.921, 0.374]], "N": [[0.06, 4.833, 6.42], [7.303, 0.549, 5.713], [6.199, 5.179, 10.308], [4.094, 6.639, 5.725], [4.789, 10.592, 9.029], [5.693, 9.319, 5.914], [4.603, 2.901, 9.047], [9.336, 4.75, 3.859], [8.656, 8.703, 6.503], [9.979, 2.103, 10.083], [3.705, 5.205, 3.255], [3.112, 7.33, 1.334], [3.522, 2.308, 2.885], [8.111, 3.247, 5.964], [6.396, 5.683, 4.334], [0.22, 7.862, 0.538], [2.586, 1.828, 5.666], [1.955, 0.743, 8.414], [3.325, 4.076, 0.742]], "O": [[5.859, 7.494, 1.858], [4.971, 4.033, 5.442], [1.793, 3.348, 9.58], [5.424, 8.229, 10.269], [4.562, 8.123, 7.89], [6.123, 1.191, 1.486], [5.678, 3.781, 2.083], [9.707, 1.448, 4.692], [10.131, 4.864, 0.127], [1.829, 6.748, 7.103], [1.686, 6.169, 9.917], [6.309, 4.328, 7.654], [6.985, 1.704, 8.461], [1.927, 7.192, 3.809], [10.013, 6.915, 8.321], [0.124, 7.488, 5.708], [7.657, 5.731, 1.671], [8.557, 7.519, 3.909], [3.016, 9.011, 5.864], [2.775, 4.149, 6.804], [1.331, 0.734, 3.568], [10.035, 9.456, 4.102], [5.022, 1.473, 6.708], [9.851, 9.557, 9.204], [0.739, 10.451, 6.021], [0.531, 0.096, 0.772], [8.209, 7.348, 9.959], [7.5, 2.189, 3.524], [4.984, 0.555, 4.03], [1.299, 5.307, 2.043], [8.603, 4.037, 8.896], [8.221, 5.738, 6.248], [7.904, 3.228, 0.911], [7.022, 9.235, 8.251], [8.844, 0.923, 1.67], [4.233, 9.793, 1.617], [2.062, 9.076, 10.018], [3.181, 1.342, 0.224], [1.311, 3.408, 4.233], [0.498, 2.271, 7.115], [0.214, 2.73, 1.889], [4.191, 5.583, 8.63]], "Si": [[0.285, 9.389, 10.416], [1.613, 0.959, 6.809], [0.144, 0.21, 4.549], [1.869, 7.537, 0.179], [4.404, 8.27, 6.255], [9.201, 4.646, 5.546], [9.379, 8.263, 5.019], [5.401, 1.464, 8.456], [7.278, 9.593, 6.52], [4.782, 5.527, 4.548], [8.164, 1.838, 4.978], [4.595, 8.279, 1.274], [2.276, 2.02, 3.962], [3.296, 2.838, 10.21], [0.218, 6.383, 6.999], [5.603, 0.373, 5.439], [7.509, 1.772, 1.965], [10.261, 1.452, 1.038], [6.738, 4.487, 1.117], [5.333, 4.554, 8.998], [5.455, 9.075, 8.855], [4.018, 3.819, 2.255], [2.54, 6.3, 2.649], [9.198, 3.559, 10.273]]}}, "run_times": ["melt and quench on the learned potential PET-MAD-S 1.6 (with VASP's single points, to correct its pressure), 6 runs (97 to 100 atoms): 4,399 to 7,328 s each on 4 vCPUs (AMD EPYC).", "r²SCAN+rVV10 relaxation in VASP, 6 runs (97 to 100 atoms): 188 to 304 s each on 16 vCPUs (AMD EPYC, Intel Xeon).", "r²SCAN response to a field in VASP, 4 runs (100 atoms): 439 to 1,167 s each on 16 vCPUs (AMD EPYC, Intel Xeon).", "r²SCAN+rVV10 force constants in VASP, 4 runs (100 atoms): 307 to 360 s each on 16 vCPUs (AMD EPYC, Intel Xeon).", "r²SCAN+rVV10 elastic constants in VASP, 6 runs (97 to 100 atoms): 430 to 1,053 s each on 16 vCPUs (AMD EPYC, Intel Xeon).", "HSE06 levels in VASP, 4 runs (100 atoms): 121 to 145 s each on 16 vCPUs (AMD EPYC).", "r²SCAN optical spectrum in VASP, 4 runs (100 atoms): 274 to 569 s each on 16 vCPUs (AMD EPYC, Intel Xeon)."]}